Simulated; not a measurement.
{"formula": "CsSrNpCl6", "space_group": "P-31c", "property": "refractive index and optical absorption", "method": {"name": "r²SCAN+rVV10 by independent particles, moved to HSE06's gap, without excitons, local fields, phonons or spin–orbit coupling", "program": "dft", "known_error": "We have no test on magnets, and in our tests on 54 other crystals with direct gaps over 1.2 eV, it missed the refractive index measured below the gap by 3% on average."}, "notes": ["In a magnet one shift for all transitions is crude, and those within an ion's own shell, which colour many such crystals, are missing. With Np, spin–orbit coupling could lower the edge by anything from almost nothing to about 1.2 eV, and no value from this spectrum is corrected for that. If p, d or f levels of Np form a band edge, spin–orbit coupling mixes them, which can brighten a weak or forbidden transition, though not one that parity forbids, and can shrink the spread between polarisations. r²SCAN+rVV10 misplaces the f levels of Np, so the transitions from or to them are unreliable.", "Spin–orbit coupling, which is left out, splits a partly filled f shell, and may change the gap and this spectrum markedly.", "The onsets share the error of HSE06's gap. We have no test on such magnets, and in our tests on four magnetic dioxides of actinides HSE06 missed the measured gap by 0.3 eV on average.", "The remaining notes are on the crystal's structure and ground state.", "A partly filled 5f shell has several states in r²SCAN, and a calculation can end in one that is up to 0.1 eV per atom above the lowest, with another gap and another ranking of the magnetic orders.", "The ground state's moments on neptunium are the spins alone, without the orbital moments that spin–orbit coupling brings. The real moments on neptunium, and their order, may be quite different, or they may vanish.", "r²SCAN puts the filled 5f levels of neptunium too high and the empty ones too low, so the real gap may be much wider than r²SCAN's, as it was by 1.5 to 2 eV in our tests of three dioxides.", "With spin–orbit coupling a gap in r²SCAN+rVV10 is usually too narrow, so it needn't be nearer the real one than the gap without.", "r²SCAN+rVV10 can choose the wrong magnetic order, or give one to a crystal that really has none."], "caution": "The crystal's structure or ground state is in some doubt; see the notes after the results.", "values": {"refractive_index_at_long_wavelengths": 1.59, "electronic_permittivity": 2.53, "refractive_index_at_589_nm": 1.61, "refractive_index_at_589_nm_by_polarisation": {"across c": 1.62, "along c": 1.59}, "birefringence_at_long_wavelengths": 0.027, "birefringence_at_589_nm": 0.031, "abbe_number": 44, "onset_of_direct_absorption_at_1_per_μm_eV": 5.12, "onset_above_band_gap_eV": 1.28, "onset_of_direct_absorption_at_10_per_μm_eV": 5.18, "direct_absorption_at_589_nm_per_μm": 0, "efficiency_of_an_ideal_solar_cell_0.5_μm_thick_by_direct_absorption_percent": 0.0}, "structure": {"cell": {"a": 7.543, "c": 13.663}, "sites": [["Cs", "2b", 0, 0, 0], ["Sr", "2c", "1/3", "2/3", 0.25], ["Np", "2d", "2/3", "1/3", 0.25], ["Cl", "12i", 0.0126, 0.387, 0.637]], "relaxed_in": "r²SCAN+rVV10", "starting_structure": "a calculated one from the Alexandria database"}, "ground_state": {"method": "r²SCAN+rVV10", "program": "dft", "energy_above_hull_meV_per_atom": 95, "magnetic_order": "ferromagnetic", "kind_of_order_is_decided_in_this_method": false}, "notes_on_the_results": {"notes": ["Every transition is moved up by 1.83 eV, which makes the least direct gap 3.84 eV, as in HSE06. That is also its band gap.", "The transition across r²SCAN+rVV10's least direct gap, at M, is forbidden or nearly so: its Kane energy 2|p|²/m is under 0.01 eV. No transition at that point up to 3.0 eV higher has a mean Kane energy of 1 eV.", "Direct absorption that is under 1 per μm, but can still matter in a thick piece, begins at the least direct gap of 3.84 eV.", "Some polarisation reaches 1 per μm at 5.12 eV, and at 5.23 eV all of them do, a spread of 0.12 eV. By axis, it is first reached at 5.12 eV across c and 5.23 eV along c.", "Up to 11 eV, the mean ε₂, smoothed by 0.1 eV, has peaks of 1.3 at 5.3 eV, 0.66 at 6.9 eV, 3.1 at 8.6 eV and 3.8 at 10.2 eV.", "The remaining notes are on the crystal's structure and ground state.", "The magnetic order is undecided, since the lowest states are too close to rank with confidence. The spins lie 7.5 Å or more apart and hardly couple, so they would be paramagnetic at all but the lowest temperatures."]}, "run_times": {"this_property": ["HSE06 single point with band energies (18 atoms, 12 k-points, bands at 2 k-points, spin-polarised): 8.5 min on 16 vCPUs (Intel Xeon).", "HSE06 single point with band energies (18 atoms, 12 k-points, bands at 2 k-points, spin-polarised): 3.3 min on 32 vCPUs (Intel Xeon).", "PBEsol+U single point, 2 runs (18 atoms, 2×2×2 k-mesh, spin-polarised): 31 s to 3.8 min each on 4 vCPUs (Intel Xeon).", "PBEsol+U search for the lowest filling of the orbitals (18 atoms, 2×2×2 k-mesh, spin-polarised, light settings): 2.4 min on 4 vCPUs (Intel Xeon).", "r²SCAN+rVV10 single point with independent-particle optics, 2 runs (18 atoms, 75 k-points, spin-polarised): 81 s (1 k-point for the optics, 72 empty bands) and 19 min (148 empty bands, k·p interpolation between the k-points) on 16 vCPUs (Intel Xeon).", "Together these used 9.9 vCPU-hours."]}}